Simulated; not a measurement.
{"formula": "BiTaO4", "space_group": "Pnna", "property": "the band gap in LAK, TASK, mTASK or HLE17, semilocal stand-ins for a hybrid", "method": {"name": "a meta-GGA made for gaps, starting from the crystal as relaxed in r²SCAN", "program": "VASP 6.6.1", "settings": {"functional": "mTASK"}, "run_in": "mTASK", "in_general": "Each meta-GGA is self-consistent on the ground state's structure and magnetic order, without spin–orbit coupling. In our tests against measured gaps, mean errors for s–p semiconductors and wide-gap insulators were: TASK +0.1 and −0.5 eV, mTASK +0.4 and +0.5, LAK −0.2 and −2.4, HLE17 −0.3 and −1.7, and r²SCAN −0.6 and −2.5. All were low for oxides with empty d shells, and TASK averaged −0.7 in oxides and fluorides. VASP gives the levels, and our own scripts find the band edges. Any check in GPAW calls Libxc through a wrapper of our own for LAK and HLE17, and makes some of its PAW files afresh.", "caveats": ["With Tl, Pb or Bi, mTASK's gaps lay 1.0 eV over the measured ones on average in our six tests, partly for want of spin–orbit coupling."]}, "notes": ["With Tl, Pb or Bi, mTASK's gaps lay 1.0 eV over the measured ones on average in our six tests, partly for want of spin–orbit coupling."], "values": {"band_gap_in_mTASK_in_eV": 4.56, "excess_of_the_least_direct_gap_over_the_band_gap_in_mTASK_in_eV": 0.01}, "structure": {"cell": {"a": 5.66, "b": 11.8, "c": 4.984}, "sites": [["Bi", "4c", 0.25, 0, 0.2209], ["Ta", "4d", 0.6363, 0.25, 0.25], ["O", "8e", 0.0848, 0.0977, 0.9123], ["O", "8e", 0.1435, 0.6959, 0.0059]], "relaxed_in": "r²SCAN", "starting_structure": "a measured one from the Crystallography Open Database"}, "notes_on_the_results": {"notes": ["Band gap in mTASK, by VASP, on the structure that r²SCAN gave: 4.56 eV, indirect, from Γ to a point near k = (0.18, 0, 0). At their nearest, the two edges' k-points lie 0.20 Å⁻¹ apart. The least direct gap is 4.57 eV, at Γ. Here k is in the reciprocal axes of the conventional cell.", "Band gap in r²SCAN itself, by our DFT code in the ground state: 3.54 eV, indirect, from Γ to a point near k = (0.19, 0, 0)."]}, "run_times": {"this_calculation": ["VASP, mTASK ground state and band-edge search (24 atoms, 24 k-points): 8.3 min on 16 vCPUs (Intel Xeon)."]}}